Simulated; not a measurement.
{"material": "amorphous Sn₀.₇La₀.₃O₁.₈₅ on GaN", "family": "amorphous insulators on GaN and silicon carbide", "design": {"channel": "GaN", "host": "Sn", "guest": "La", "share": 0.3, "nitrogen": 0}, "what": "one cell of amorphous Sn₀.₇La₀.₃O₁.₈₅", "formula": "La12Sn28O74", "method": "Quenched from the melt with the learned potential PET-MAD, which also gave the vibrations, and relaxed with its cell in r²SCAN (our DFT code). The gap with vibrations is from one snapshot, so its difference from the gap at rest is noisy. A gap is at Γ. It passes over one filled level for every 20 anions, and up to as many empty ones that are spread over fewer than ten atoms. The optical permittivity is from r²SCAN in VASP.", "check_against_measurements": {"summary": "Barriers for holes were compared with 18 photoemission values from three groups, mostly of simple oxides on GaN. A change of insulator within one group's values was 0.63 eV off, against 1.03 eV for predicting no change, but among the metal oxides alone it was hardly better than predicting no change. Barriers for electrons failed the same check (1.6 eV off, no better than no change), and oxynitrides, the interface's own dipole and the other properties are unchecked.", "properties": {"barrier for holes": {"bar": "missed, with an error in a change of 0.63 eV, where 0.5 was allowed and predicting no change gives 1.03", "least_change_taken_as_resolved": "0.65 eV"}}, "failed": {"barrier for electrons": "an error in a change of 1.63 eV, against a bar of 0.50 and 1.60 for predicting no change"}}, "known_limit": "Against 12 measured cases on GaN and SiC, ten of this method's conduction edges were within about 0.8 eV, as often high as low. MgO's was about 3 eV too low, and that of an oxide of Al and Ti 1.5 eV too high. So a change in the barrier for electrons between insulators was no better than predicting none.", "caveats": ["By our own rule, a cell is partly crystallised if its cations' strongest Bragg peak is over half a perfect crystal's. Glassy ones have 0.15 to 0.4 of it, and some lie between.", "The hybrid's gaps of these glasses can miss those of real films by about 2 eV either way. Silica's is 9.9 eV against a measured 8.9 (Afanas'ev and Stesmans, 2000), and MgO's barriers on GaN are 2.3 eV for holes and 0.1 for electrons, against a measured 1.2 and 2.8 (Supardan and colleagues, 2019)."], "quench_ps": 14.1, "partly_crystallised": false, "density_g_cm3": 6.307, "optical_permittivity_zz": 3.987, "gap_ev": {"r2scan": 2.389, "hse06": 3.375, "dielectric_dependent_pbe0": 4.117, "dielectric_dependent_pbe0_with_vibrations": 3.913}, "cations": {"La": {"anions_around": 7.833, "median_bond_angstrom": 2.554}, "Sn": {"anions_around": 5.536, "median_bond_angstrom": 2.056}}, "largest_force_left_ev_angstrom": 0.052, "structure_from_learned_potential": {"lattice_angstrom": [[11.758, 0.0, 0.0], [0.0, 11.758, 0.0], [0.0, 0.0, 11.758]], "sites_fractional": [["O", 0.1295, 0.5702, 0.013], ["O", 0.7237, 0.4744, 0.8183], ["O", 0.2687, 0.7758, 0.9507], ["Sn", 0.0083, 0.341, 0.5454], ["O", 0.8139, 0.1093, 0.32], ["Sn", 0.2496, 0.4484, 0.9506], ["Sn", 0.5911, 0.5203, 0.7161], ["O", 0.9516, 0.6402, 0.4301], ["Sn", 0.0342, 0.0633, 0.6425], ["O", 0.2192, 0.4795, 0.2578], ["O", 0.1965, 0.3328, 0.0696], ["O", 0.5161, 0.5451, 0.8741], ["O", 0.3679, 0.3203, 0.6671], ["O", 0.0848, 0.0797, 0.4768], ["O", 0.1488, 0.3714, 0.6353], ["Sn", 0.5464, 0.5183, 0.0484], ["La", 0.8655, 0.7356, 0.2666], ["Sn", 0.0261, 0.7728, 0.5434], ["O", 0.2184, 0.0703, 0.0187], ["Sn", 0.6761, 0.3287, 0.9199], ["O", 0.6028, 0.2344, 0.7973], ["La", 0.817, 0.3469, 0.2742], ["La", 0.3833, 0.9089, 0.0693], ["Sn", 0.2287, 0.2702, 0.7521], ["O", 0.7923, 0.9307, 0.9951], ["O", 0.5424, 0.3279, 0.0294], ["O", 0.7593, 0.7366, 0.8669], ["O", 0.9165, 0.4618, 0.6215], ["Sn", 0.1315, 0.6096, 0.3682], ["O", 0.3015, 0.6507, 0.408], ["O", 0.2477, 0.301, 0.4147], ["O", 0.6603, 0.9582, 0.4411], ["La", 0.0536, 0.5714, 0.7685], ["O", 0.7658, 0.9033, 0.2176], ["O", 0.294, 0.7518, 0.1851], ["O", 0.6161, 0.3254, 0.2721], ["Sn", 0.1658, 0.7258, 0.0792], ["O", 0.5603, 0.0787, 0.2872], ["La", 0.7848, 0.1368, 0.7322], ["O", 0.6816, 0.7462, 0.3635], ["O", 0.9809, 0.2794, 0.3895], ["La", 0.2946, 0.4762, 0.5512], ["O", 0.0953, 0.8793, 0.0628], ["O", 0.3296, 0.2875, 0.8959], ["O", 0.9285, 0.4778, 0.9494], ["Sn", 0.6584, 0.1249, 0.4326], ["Sn", 0.9367, 0.0242, 0.4086], ["La", 0.1549, 0.9249, 0.8505], ["La", 0.5245, 0.6594, 0.4404], ["O", 0.1706, 0.1138, 0.7426], ["O", 0.1698, 0.1735, 0.2343], ["O", 0.3045, 0.9336, 0.4754], ["Sn", 0.9824, 0.5322, 0.1101], ["O", 0.1225, 0.7837, 0.3917], ["Sn", 0.4001, 0.9311, 0.6131], ["Sn", 0.6531, 0.8229, 0.9881], ["O", 0.9719, 0.1025, 0.079], ["O", 0.1286, 0.6415, 0.5985], ["O", 0.2607, 0.9699, 0.2472], ["O", 0.9829, 0.9687, 0.2532], ["O", 0.5057, 0.8351, 0.9122], ["O", 0.7139, 0.4525, 0.0413], ["O", 0.0787, 0.8974, 0.6468], ["O", 0.4504, 0.5814, 0.6386], ["Sn", 0.8277, 0.5761, 0.536], ["La", 0.9959, 0.2716, 0.974], ["O", 0.4479, 0.1088, 0.0694], ["O", 0.7233, 0.1748, 0.1117], ["O", 0.1209, 0.3664, 0.8526], ["O", 0.8906, 0.7093, 0.6358], ["O", 0.0048, 0.366, 0.1667], ["Sn", 0.8792, 0.87, 0.8525], ["O", 0.6328, 0.1066, 0.6075], ["La", 0.3144, 0.1271, 0.3923], ["O", 0.9666, 0.0204, 0.8116], ["Sn", 0.3125, 0.2113, 0.0545], ["O", 0.6514, 0.6607, 0.0456], ["O", 0.4487, 0.4588, 0.4091], ["Sn", 0.1252, 0.3303, 0.2959], ["O", 0.0674, 0.6533, 0.2113], ["O", 0.3124, 0.8752, 0.742], ["O", 0.0923, 0.4586, 0.4301], ["O", 0.5894, 0.3815, 0.6156], ["O", 0.0146, 0.7693, 0.8484], ["Sn", 0.5091, 0.2217, 0.65], ["O", 0.3719, 0.4986, 0.0606], ["O", 0.9677, 0.2234, 0.6622], ["Sn", 0.5978, 0.375, 0.4399], ["O", 0.7554, 0.9369, 0.7587], ["Sn", 0.5594, 0.2054, 0.1625], ["O", 0.6786, 0.627, 0.6104], ["O", 0.3932, 0.2782, 0.2051], ["O", 0.2539, 0.5482, 0.8114], ["O", 0.819, 0.2472, 0.8999], ["O", 0.9046, 0.859, 0.4488], ["Sn", 0.7878, 0.5865, 0.953], ["Sn", 0.8285, 0.0413, 0.1473], ["Sn", 0.3843, 0.4488, 0.2416], ["La", 0.7281, 0.8496, 0.5903], ["O", 0.392, 0.0971, 0.6225], ["La", 0.3919, 0.703, 0.8043], ["O", 0.8647, 0.5305, 0.2337], ["O", 0.7381, 0.2726, 0.4598], ["O", 0.5662, 0.8811, 0.1262], ["O", 0.8941, 0.6745, 0.0587], ["O", 0.4607, 0.8247, 0.337], ["O", 0.8698, 0.0415, 0.5686], ["Sn", 0.1145, 0.0247, 0.1584], ["Sn", 0.611, 0.8935, 0.2915], ["O", 0.5189, 0.8156, 0.6013], ["O", 0.7186, 0.5006, 0.4217], ["Sn", 0.288, 0.8231, 0.3445], ["O", 0.5068, 0.2259, 0.4658], ["O", 0.519, 0.5455, 0.2151]]}, "structure_after_r2scan": {"lattice_angstrom": [[11.883, -0.101, -0.147], [-0.101, 11.714, -0.093], [-0.147, -0.093, 11.683]], "sites_fractional": [["O", 0.1276, 0.5697, 0.0096], ["O", 0.7216, 0.4741, 0.819], ["O", 0.2649, 0.7792, 0.9513], ["Sn", 0.0071, 0.3397, 0.547], ["O", 0.8152, 0.11, 0.3199], ["Sn", 0.2473, 0.4475, 0.9529], ["Sn", 0.5916, 0.5244, 0.7167], ["O", 0.9523, 0.6371, 0.4308], ["Sn", 0.0294, 0.0648, 0.6461], ["O", 0.2217, 0.4806, 0.2573], ["O", 0.1959, 0.3306, 0.0696], ["O", 0.5183, 0.5477, 0.8755], ["O", 0.3692, 0.3218, 0.6682], ["O", 0.0779, 0.0832, 0.4816], ["O", 0.1518, 0.3651, 0.6308], ["Sn", 0.5486, 0.5173, 0.0498], ["La", 0.8616, 0.7307, 0.2665], ["Sn", 0.0272, 0.7705, 0.5443], ["O", 0.2141, 0.0688, 0.0192], ["Sn", 0.6765, 0.3277, 0.9219], ["O", 0.602, 0.2326, 0.7979], ["La", 0.8163, 0.345, 0.2712], ["La", 0.3855, 0.9047, 0.0766], ["Sn", 0.2319, 0.2707, 0.7512], ["O", 0.7942, 0.9294, 0.998], ["O", 0.5437, 0.327, 0.0289], ["O", 0.7597, 0.7353, 0.8671], ["O", 0.919, 0.4621, 0.6211], ["Sn", 0.1351, 0.6111, 0.3642], ["O", 0.3039, 0.6537, 0.4087], ["O", 0.2508, 0.3047, 0.4131], ["O", 0.6649, 0.9585, 0.4394], ["La", 0.0536, 0.5733, 0.7719], ["O", 0.7666, 0.9016, 0.2196], ["O", 0.2844, 0.7507, 0.1847], ["O", 0.616, 0.3246, 0.2713], ["Sn", 0.1568, 0.7296, 0.0744], ["O", 0.5614, 0.0776, 0.2849], ["La", 0.7823, 0.1357, 0.7317], ["O", 0.6789, 0.7453, 0.3629], ["O", 0.9817, 0.283, 0.3878], ["La", 0.2953, 0.4748, 0.5499], ["O", 0.0874, 0.8813, 0.0592], ["O", 0.3293, 0.2882, 0.8982], ["O", 0.9251, 0.4763, 0.9469], ["Sn", 0.6573, 0.1249, 0.4322], ["Sn", 0.9336, 0.0213, 0.4085], ["La", 0.1575, 0.9265, 0.8473], ["La", 0.5217, 0.662, 0.4379], ["O", 0.1694, 0.115, 0.7434], ["O", 0.1678, 0.1739, 0.2376], ["O", 0.3127, 0.9367, 0.4749], ["Sn", 0.9826, 0.5298, 0.1079], ["O", 0.1261, 0.7829, 0.3963], ["Sn", 0.4053, 0.9333, 0.617], ["Sn", 0.6542, 0.821, 0.9855], ["O", 0.969, 0.1067, 0.0832], ["O", 0.1299, 0.6469, 0.6086], ["O", 0.2575, 0.9708, 0.2478], ["O", 0.9818, 0.9678, 0.2526], ["O", 0.5058, 0.831, 0.9114], ["O", 0.7144, 0.4536, 0.0433], ["O", 0.0761, 0.9, 0.6479], ["O", 0.4516, 0.584, 0.6401], ["Sn", 0.8286, 0.5754, 0.5362], ["La", 0.9973, 0.2675, 0.9683], ["O", 0.4439, 0.1065, 0.0668], ["O", 0.7199, 0.171, 0.1115], ["O", 0.122, 0.3641, 0.8498], ["O", 0.8916, 0.7094, 0.6367], ["O", 0.0063, 0.3658, 0.1648], ["Sn", 0.881, 0.8708, 0.8574], ["O", 0.6298, 0.1077, 0.6061], ["La", 0.3145, 0.1301, 0.3915], ["O", 0.9677, 0.0224, 0.816], ["Sn", 0.3104, 0.2098, 0.0532], ["O", 0.655, 0.6615, 0.0487], ["O", 0.4514, 0.4592, 0.4084], ["Sn", 0.1251, 0.3322, 0.2957], ["O", 0.0667, 0.6532, 0.2095], ["O", 0.3149, 0.8738, 0.7399], ["O", 0.0989, 0.4625, 0.4316], ["O", 0.5883, 0.3838, 0.6154], ["O", 0.0141, 0.7705, 0.851], ["Sn", 0.5091, 0.2246, 0.6492], ["O", 0.374, 0.498, 0.0608], ["O", 0.9638, 0.2252, 0.6655], ["Sn", 0.5993, 0.3751, 0.439], ["O", 0.7573, 0.9357, 0.7611], ["Sn", 0.5586, 0.2032, 0.1599], ["O", 0.6794, 0.6255, 0.6081], ["O", 0.394, 0.2787, 0.2027], ["O", 0.2548, 0.5458, 0.8138], ["O", 0.8164, 0.2463, 0.9024], ["O", 0.9063, 0.8552, 0.4471], ["Sn", 0.7874, 0.586, 0.9536], ["Sn", 0.8278, 0.0407, 0.1485], ["Sn", 0.3844, 0.4498, 0.2394], ["La", 0.7313, 0.848, 0.5888], ["O", 0.3929, 0.0983, 0.6339], ["La", 0.3877, 0.701, 0.805], ["O", 0.8659, 0.5267, 0.2291], ["O", 0.7374, 0.2726, 0.4615], ["O", 0.5704, 0.884, 0.1213], ["O", 0.8973, 0.6745, 0.0584], ["O", 0.4592, 0.8266, 0.3242], ["O", 0.8668, 0.0374, 0.5697], ["Sn", 0.1109, 0.0254, 0.1587], ["Sn", 0.6129, 0.8919, 0.289], ["O", 0.5221, 0.8204, 0.5974], ["O", 0.7235, 0.4969, 0.4191], ["Sn", 0.2882, 0.8249, 0.3445], ["O", 0.5061, 0.2249, 0.4646], ["O", 0.5206, 0.5473, 0.2164]]}, "run_times": ["r²SCAN and HSE06 on the channel's crystal in our DFT code (4 atoms): 11 s on 16 vCPUs (Intel Xeon).", "melt, quench and vibrations of the glass with PET-MAD, 6 runs (114 atoms): 973 to 2,774 s each on 4 vCPUs (AMD EPYC, Intel Xeon).", "r²SCAN relaxation of the glass in our DFT code, 6 runs (114 atoms): 178 to 932 s each on 16 vCPUs (AMD EPYC, Intel Xeon).", "levels of the glass in our DFT code, once with HSE06 and twice with dielectric-dependent PBE0, 6 runs (114 atoms): 423 to 770 s each on 16 vCPUs (AMD EPYC, Intel Xeon).", "melt and quench of the insulator on the channel with PET-MAD, 10 runs (291 atoms): 539 to 1,801 s each on 16 vCPUs (AMD EPYC, Intel Xeon).", "r²SCAN relaxation of the stack in our DFT code, 10 runs (381 atoms): 445 to 989 s each on 16 vCPUs (Intel Xeon)."]}